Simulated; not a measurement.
{"formula": "NpI3", "space_group": "Cmcm", "property": "orbital make-up of the electronic states", "method": {"name": "r²SCAN+rVV10, with Löwdin's projections of the states", "program": "our DFT code", "known_error": "In our tests on 61 crystals, our DFT code and VASP agreed within 0.05 eV on a centre and 1 point on a share nine times in ten, but another choice of orbitals often changes a share by 10 to 60% of itself, and typically moves a centre by 0.1 eV, or by 0.3 for an early metal's d and 0.7 for a metal's p."}, "notes": ["Our DFT code projects the states on free atoms' orbitals, made orthogonal by Löwdin's method, and our own script averages over energy, so counts and shares are approximate.", "A shell's centre is the mean energy of the middle 80% of its filled states, over all its element's atoms, and its marks are the means around their 10% and 90% points. Its count includes its share of the bonds, so a formally empty shell has one too.", "Energies are from the valence-band top, and states are counted down to −12 eV, or −17 for Np 6d and I 5p. A shell may have gaps between its marks, so its centre is a mean and needn't be a level. Weight in a distant band can pull a mark far out, and the centre too.", "In reality the 5f states of Np are much changed by spin–orbit coupling and by correlation, which are left out, so their figures are only a rough guide.", "The shares of the highest filled and the lowest empty state are means over any states that are degenerate with them. Those within 0.3 eV can differ, since a flatter band nearby can outweigh that state.", "The rest of the states lies in shells that aren't named, such as most elements' outer s, or in no orbital, as between the atoms. Most metals' empty p shells aren't projected on, so their neighbours' counts and shares take in part of that weight.", "The d shell of Np is wide enough to take in part of the neighbours' states, so its weight in the filled states can be too high.", "These states are calculated without spin–orbit coupling, which would split I 5p.", "The remaining notes are on the crystal's structure and ground state.", "A partly filled 5f shell has several states in r²SCAN, and a calculation can end in one that is up to 0.1 eV per atom above the lowest, with another gap and another ranking of the magnetic orders.", "The ground state's moments on neptunium are the spins alone, without the orbital moments that spin–orbit coupling brings. The real moments on neptunium, and their order, may be quite different, or they may vanish.", "r²SCAN puts the filled 5f levels of neptunium too high and the empty ones too low, so the real gap may be much wider than r²SCAN's, as it was by 1.5 to 2 eV in our tests of three dioxides.", "With spin–orbit coupling a gap in r²SCAN+rVV10 is usually too narrow, so it needn't be nearer the real one than the gap without.", "r²SCAN+rVV10 can choose the wrong magnetic order, or give one to a crystal that really has none."], "caution": "The crystal's structure or ground state is in some doubt; see the notes after the results.", "values": {"filled_shells": {"Np 6d": {"electrons_per_atom": 1.9, "centre_eV": null, "lower_mark_eV": null, "upper_mark_eV": -1.5}, "Np 5f": {"electrons_per_atom": 4.2, "centre_eV": -0.5, "lower_mark_eV": -1.6, "upper_mark_eV": -0.2}, "I 5p": {"electrons_per_atom": 5.2, "centre_eV": -2.46, "lower_mark_eV": -3.9, "upper_mark_eV": -1.2}}, "shares_within_0.3_eV_of_the_valence_band_top_percent": {"Np 5f": 77, "I 5p": 20, "Np 6d": 2, "the rest": 1}, "shares_within_0.3_eV_of_the_conduction_band_bottom_percent": {"Np 5f": 92, "Np 6d": 4, "I 5p": 3, "the rest": 1}, "shares_of_the_highest_filled_state_percent": {"Np 5f": 67, "I 5p": 32, "Np 6d": 1}, "shares_of_the_lowest_empty_state_percent": {"Np 5f": 56, "Np 6d": 32, "I 5p": 6, "the rest": 5}}, "structure": {"cell": {"a": 4.316, "b": 14.059, "c": 9.961}, "sites": [["Np", "4c", 0, 0.2406, 0.25], ["I", "4c", 0, 0.5789, 0.25], ["I", "8f", 0, 0.146, 0.5659]], "relaxed_in": "r²SCAN+rVV10", "starting_structure": "a calculated one from the Materials Project"}, "ground_state": {"method": "r²SCAN+rVV10", "program": "our DFT code", "energy_above_hull_meV_per_atom": 0, "magnetic_order": "antiferromagnetic"}, "notes_on_the_results": {"notes": ["Part of Np 6d lies far down, among the s bands, which pull its lower mark down to −12.5 eV, and can pull its centre too, which comes out at −3.82 eV, so neither is given as a value.", "The remaining notes are on the crystal's structure and ground state.", "In its magnetic order, a distortion strains the crystal by up to 0.2% and shifts atoms by up to 0.01 Å, which is averaged out in the structure that is given.", "The ground state's band edges weren't searched for again with spin–orbit coupling, so its gap with that may be too wide."]}, "run_times": {"this_property": ["Our DFT code, r²SCAN+rVV10 single point with density of states (16 atoms, 108 k-points, 588-point k-mesh for the density of states, spin-polarised): 4.1 min on 16 vCPUs (AMD EPYC)."]}}